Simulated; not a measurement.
{"formula": "LiAuC2", "space_group": "P-6m2", "property": "effective masses", "method": {"name": "r²SCAN without spin–orbit coupling or phonons, as the bare bands' conductivity masses, averaged over each edge's carriers at 300 K", "program": "The DFT code and BoltzTraP2 26.3.1", "known_error": "In our tests against HSE06 with spin–orbit coupling, r²SCAN's mean masses were 8% off for the electrons of 12 semiconductors and 13% off for the holes of nine, which were mostly too light."}, "notes": ["A carrier's mass is the harmonic mean over directions.", "The distance to the next band is the least at one k-point, among the states within 0.1 eV of the edge.", "Spin–orbit coupling on its heavy atoms can change the masses markedly.", "Spin–orbit coupling splits a degenerate valence top, and can make the holes' density-of-states mass lighter.", "The remaining notes are on the crystal's structure and ground state.", "In an intermetallic compound, boride, carbide or silicide of a transition metal, the gap in r²SCAN can be too wide as well as too narrow.", "With spin–orbit coupling a gap in r²SCAN is usually too narrow, so it needn't be nearer the real one than the gap without."], "caution": "Some of these results are doubtful; see the notes after them.", "values": {"electron_mass_mₑ": 0.24, "electron_masses_by_direction_mₑ": {"in the ab plane": 0.31, "along c": 0.17}, "electron_density_of_states_mass_mₑ": 0.59, "effective_density_of_conduction_states_at_300_K_per_cm3": 1.1e+19, "conduction_bottom_at": "L", "distance_to_the_next_conduction_band_eV": 3.12, "hole_mass_mₑ": 0.94, "hole_masses_by_direction_mₑ": {"in the ab plane": 3.3, "along c": 0.39}, "hole_density_of_states_mass_mₑ": 2.7, "effective_density_of_valence_states_at_300_K_per_cm3": 1.1e+20, "valence_top_at": "A", "distance_to_the_next_valence_band_eV": 0.0}, "structure": {"cell": {"a": 3.786, "c": 5.2}, "sites": [["Li", "1a", 0, 0, 0], ["Au", "1d", "1/3", "2/3", 0.5], ["C", "2h", "1/3", "2/3", 0.1191]], "relaxed_in": "r²SCAN", "starting_structure": "a calculated one from the Materials Project"}, "ground_state": {"method": "r²SCAN", "program": "dft", "energy_above_hull_meV_per_atom": 450, "magnetic_order": "none"}, "notes_on_the_results": {"notes": ["Two bands meet at the valence top, to within 5 meV.", "HSE06 puts the valence top at K, so the holes' masses may differ from these."]}, "run_times": {"this_property": ["r²SCAN single point with band energies, 6 runs (4 atoms, 180 k-points): from 6 s (bands at 60 k-points) to 10 s (bands at 320 k-points) on 4 vCPUs (Intel Xeon), summing to 50 s.", "BoltzTraP2, band interpolation and Boltzmann transport (4 atoms, 3 bands, 616 irreducible k-points): 72 s on 4 vCPUs (AMD EPYC).", "Together these used 8.1 vCPU-minutes."]}}